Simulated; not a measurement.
{"series": "On CdF₂(111), one Cd atom takes one Me₂amd after another", "what_changes": "their number", "about": "These values are gathered from the members' own records, and the series may have further members that aren't given here. A pair of members is compared in the methods that have both. The methods disagree on it if two put it in opposite orders, each by more than any stated margin, and it's otherwise too close to tell if one is within that margin. Signs are counted likewise. A percentage is null where the mean size is within the margin. Agreement between methods doesn't show that they're right.", "quantities": [{"quantity": "the energy to take up the last ligand from its acid, in eV", "methods_and_checks": ["A model of a step in thermal atomic layer etching. Materials and reagents are varied systematically, so this pair needn't be a known or workable etch. Each value is the energy of its equation's right side less the left, so a large positive one is a very unfavourable step. What isn't in square brackets is a gas. Each gas is the one written molecule, though some would condense or form dimers, as those of Al and Ga do strongly. Plane-wave PAW DFT, with no zero-point terms. Learned potentials proposed the structures, r²SCAN+rVV10 converged them, and any other method is a single point on those. RPBE has no dispersion term, so can put a state that dispersion binds, as it does a large adsorbed molecule, far too high. This sort missed our check against the temperatures at which chlorosilanes and TiCl₄ begin to etch fluoride powders, which tests only an order. Over 17 cases, the energy of an atom's whole removal from one flat face in r²SCAN+rVV10 put 28 of 38 like pairs (74%) in the measured order, where the mark was 75% and chance gives 50%. Those cases rest on seven slabs, and no other ligand or sort of surface was tested. With two or more ligands on the atom, one search alone can miss a far lower form. "], "members": [{"member": "1", "note": "[surface] + H(Me₂amd) → [Cd with 1 Me₂amd] + HF. Me₂amd is N,N'-dimethylacetamidinate. By a learned potential, the surface with 1 Me₂amd on its Cd atom and 1 F fewer is metastable by about 0.4 eV.", "r²SCAN+rVV10": 0.15, "HSE06-D3(BJ)": 0.09, "rev-vdW-DF2": 0.16, "RPBE": 1.08, "ωB97M-V": 0.19}, {"member": "2", "note": "[Cd with 1 Me₂amd] + H(Me₂amd) → [Cd with 2 Me₂amd] + HF. Me₂amd is N,N'-dimethylacetamidinate. By a learned potential, the surface with 2 Me₂amd on its Cd atom and 2 F fewer is metastable by about 0.8 eV.", "r²SCAN+rVV10": 0.14, "HSE06-D3(BJ)": 0.07, "rev-vdW-DF2": 0.16, "RPBE": 1.29, "ωB97M-V": 0.13}], "agreement": {"margin": 0.03, "all methods but RPBE": {"on_each_member's_sign": {"agree": 2, "disagree": 0}, "on_each_pair's_order": {"agree": 0, "disagree": 0, "too_close_to_tell": 1}}, "all methods": {"on_each_member's_sign": {"agree": 2, "disagree": 0}, "on_each_pair's_order": {"agree": 0, "disagree": 1}}, "HSE06-D3(BJ) against r²SCAN+rVV10": {"on_each_member's_sign": {"agree": 2, "disagree": 0}, "on_each_pair's_order": {"agree": 0, "disagree": 0, "too_close_to_tell": 1}, "mean_difference": -0.065, "mean_absolute_difference_as_percent_of_the_mean_size": 44.8, "mean_absolute_difference_in_changes_between_members_as_percent_of_their_mean_size": null}, "rev-vdW-DF2 against r²SCAN+rVV10": {"on_each_member's_sign": {"agree": 2, "disagree": 0}, "on_each_pair's_order": {"agree": 0, "disagree": 0, "too_close_to_tell": 1}, "mean_difference": 0.015, "mean_absolute_difference_as_percent_of_the_mean_size": 10.3, "mean_absolute_difference_in_changes_between_members_as_percent_of_their_mean_size": null}, "ωB97M-V against r²SCAN+rVV10": {"on_each_member's_sign": {"agree": 2, "disagree": 0}, "on_each_pair's_order": {"agree": 0, "disagree": 0, "too_close_to_tell": 1}, "mean_difference": 0.015, "mean_absolute_difference_as_percent_of_the_mean_size": 17.2, "mean_absolute_difference_in_changes_between_members_as_percent_of_their_mean_size": null}, "RPBE against r²SCAN+rVV10": {"on_each_member's_sign": {"agree": 2, "disagree": 0}, "on_each_pair's_order": {"agree": 0, "disagree": 0, "too_close_to_tell": 1}, "mean_difference": 1.04, "mean_absolute_difference_as_percent_of_the_mean_size": 717.2, "mean_absolute_difference_in_changes_between_members_as_percent_of_their_mean_size": null}}}, {"quantity": "the energy for the atom to leave with its ligands, in eV", "methods_and_checks": ["A model of a step in thermal atomic layer etching. Materials and reagents are varied systematically, so this pair needn't be a known or workable etch. Each value is the energy of its equation's right side less the left, so a large positive one is a very unfavourable step. What isn't in square brackets is a gas. Each gas is the one written molecule, though some would condense or form dimers, as those of Al and Ga do strongly. Plane-wave PAW DFT, with no zero-point terms. Learned potentials proposed the structures, r²SCAN+rVV10 converged them, and any other method is a single point on those. RPBE has no dispersion term, so can put a state that dispersion binds, as it does a large adsorbed molecule, far too high. This sort missed our check against the temperatures at which chlorosilanes and TiCl₄ begin to etch fluoride powders, which tests only an order. Over 17 cases, the energy of an atom's whole removal from one flat face in r²SCAN+rVV10 put 28 of 38 like pairs (74%) in the measured order, where the mark was 75% and chance gives 50%. Those cases rest on seven slabs, and no other ligand or sort of surface was tested. With two or more ligands on the atom, one search alone can miss a far lower form. "], "members": [{"member": "1", "note": "[Cd with 1 Me₂amd] → [vacancy] + CdF(Me₂amd). By a learned potential, the surface with 1 Me₂amd on its Cd atom and 1 F fewer is metastable by about 0.4 eV.", "r²SCAN+rVV10": 4.48, "HSE06-D3(BJ)": 3.94, "rev-vdW-DF2": 3.52, "RPBE": 1.38, "ωB97M-V": 4.38}, {"member": "2", "note": "[Cd with 2 Me₂amd] → [vacancy] + Cd(Me₂amd)₂. By a learned potential, the surface with 2 Me₂amd on its Cd atom and 2 F fewer is metastable by about 0.8 eV.", "r²SCAN+rVV10": 4.35, "HSE06-D3(BJ)": 3.84, "rev-vdW-DF2": 3.43, "RPBE": 0.33, "ωB97M-V": 4.26}], "agreement": {"margin": 0.03, "all methods but RPBE": {"on_each_member's_sign": {"agree": 2, "disagree": 0}, "on_each_pair's_order": {"agree": 1, "disagree": 0}}, "all methods": {"on_each_member's_sign": {"agree": 2, "disagree": 0}, "on_each_pair's_order": {"agree": 1, "disagree": 0}}, "HSE06-D3(BJ) against r²SCAN+rVV10": {"on_each_member's_sign": {"agree": 2, "disagree": 0}, "on_each_pair's_order": {"agree": 1, "disagree": 0}, "mean_difference": -0.525, "mean_absolute_difference_as_percent_of_the_mean_size": 11.9, "mean_absolute_difference_in_changes_between_members_as_percent_of_their_mean_size": 23.1}, "rev-vdW-DF2 against r²SCAN+rVV10": {"on_each_member's_sign": {"agree": 2, "disagree": 0}, "on_each_pair's_order": {"agree": 1, "disagree": 0}, "mean_difference": -0.94, "mean_absolute_difference_as_percent_of_the_mean_size": 21.3, "mean_absolute_difference_in_changes_between_members_as_percent_of_their_mean_size": 30.8}, "ωB97M-V against r²SCAN+rVV10": {"on_each_member's_sign": {"agree": 2, "disagree": 0}, "on_each_pair's_order": {"agree": 1, "disagree": 0}, "mean_difference": -0.095, "mean_absolute_difference_as_percent_of_the_mean_size": 2.2, "mean_absolute_difference_in_changes_between_members_as_percent_of_their_mean_size": 7.7}, "RPBE against r²SCAN+rVV10": {"on_each_member's_sign": {"agree": 2, "disagree": 0}, "on_each_pair's_order": {"agree": 1, "disagree": 0}, "mean_difference": -3.56, "mean_absolute_difference_as_percent_of_the_mean_size": 80.6, "mean_absolute_difference_in_changes_between_members_as_percent_of_their_mean_size": 707.7}}}, {"quantity": "the energy of the whole removal from this site, in eV", "methods_and_checks": ["A model of a step in thermal atomic layer etching. Materials and reagents are varied systematically, so this pair needn't be a known or workable etch. Each value is the energy of its equation's right side less the left, so a large positive one is a very unfavourable step. What isn't in square brackets is a gas. Each gas is the one written molecule, though some would condense or form dimers, as those of Al and Ga do strongly. Plane-wave PAW DFT, with no zero-point terms. Learned potentials proposed the structures, r²SCAN+rVV10 converged them, and any other method is a single point on those. RPBE has no dispersion term, so can put a state that dispersion binds, as it does a large adsorbed molecule, far too high. This sort missed our check against the temperatures at which chlorosilanes and TiCl₄ begin to etch fluoride powders, which tests only an order. Over 17 cases, the energy of an atom's whole removal from one flat face in r²SCAN+rVV10 put 28 of 38 like pairs (74%) in the measured order, where the mark was 75% and chance gives 50%. Those cases rest on seven slabs, and no other ligand or sort of surface was tested. With two or more ligands on the atom, one search alone can miss a far lower form. "], "members": [{"member": "1", "note": "[surface] + H(Me₂amd) → [vacancy] + CdF(Me₂amd) + HF.", "r²SCAN+rVV10": 4.64, "HSE06-D3(BJ)": 4.03, "rev-vdW-DF2": 3.68, "RPBE": 2.46, "ωB97M-V": 4.57}, {"member": "2", "note": "[surface] + 2 H(Me₂amd) → [vacancy] + Cd(Me₂amd)₂ + 2 HF.", "r²SCAN+rVV10": 4.64, "HSE06-D3(BJ)": 4.0, "rev-vdW-DF2": 3.75, "RPBE": 2.7, "ωB97M-V": 4.58}], "agreement": {"margin": 0.03, "all methods but RPBE": {"on_each_member's_sign": {"agree": 2, "disagree": 0}, "on_each_pair's_order": {"agree": 0, "disagree": 0, "too_close_to_tell": 1}}, "all methods": {"on_each_member's_sign": {"agree": 2, "disagree": 0}, "on_each_pair's_order": {"agree": 0, "disagree": 0, "too_close_to_tell": 1}}, "HSE06-D3(BJ) against r²SCAN+rVV10": {"on_each_member's_sign": {"agree": 2, "disagree": 0}, "on_each_pair's_order": {"agree": 0, "disagree": 0, "too_close_to_tell": 1}, "mean_difference": -0.625, "mean_absolute_difference_as_percent_of_the_mean_size": 13.5, "mean_absolute_difference_in_changes_between_members_as_percent_of_their_mean_size": null}, "rev-vdW-DF2 against r²SCAN+rVV10": {"on_each_member's_sign": {"agree": 2, "disagree": 0}, "on_each_pair's_order": {"agree": 0, "disagree": 0, "too_close_to_tell": 1}, "mean_difference": -0.925, "mean_absolute_difference_as_percent_of_the_mean_size": 19.9, "mean_absolute_difference_in_changes_between_members_as_percent_of_their_mean_size": null}, "ωB97M-V against r²SCAN+rVV10": {"on_each_member's_sign": {"agree": 2, "disagree": 0}, "on_each_pair's_order": {"agree": 0, "disagree": 0, "too_close_to_tell": 1}, "mean_difference": -0.065, "mean_absolute_difference_as_percent_of_the_mean_size": 1.4, "mean_absolute_difference_in_changes_between_members_as_percent_of_their_mean_size": null}, "RPBE against r²SCAN+rVV10": {"on_each_member's_sign": {"agree": 2, "disagree": 0}, "on_each_pair's_order": {"agree": 0, "disagree": 0, "too_close_to_tell": 1}, "mean_difference": -2.06, "mean_absolute_difference_as_percent_of_the_mean_size": 44.4, "mean_absolute_difference_in_changes_between_members_as_percent_of_their_mean_size": null}}}, {"quantity": "the energy of the whole removal from the bulk crystal, in eV", "methods_and_checks": ["A model of a step in thermal atomic layer etching. Materials and reagents are varied systematically, so this pair needn't be a known or workable etch. Each value is the energy of its equation's right side less the left, so a large positive one is a very unfavourable step. What isn't in square brackets is a gas. Each gas is the one written molecule, though some would condense or form dimers, as those of Al and Ga do strongly. Plane-wave PAW DFT, with no zero-point terms. Learned potentials proposed the structures, r²SCAN+rVV10 converged them, and any other method is a single point on those. RPBE has no dispersion term, so can put a state that dispersion binds, as it does a large adsorbed molecule, far too high. This sort missed our check against the temperatures at which chlorosilanes and TiCl₄ begin to etch fluoride powders, which tests only an order. Over 17 cases, the energy of an atom's whole removal from one flat face in r²SCAN+rVV10 put 28 of 38 like pairs (74%) in the measured order, where the mark was 75% and chance gives 50%. Those cases rest on seven slabs, and no other ligand or sort of surface was tested. With two or more ligands on the atom, one search alone can miss a far lower form. "], "members": [{"member": "1", "note": "[Cd's share of the crystal] + H(Me₂amd) → CdF(Me₂amd) + HF.", "r²SCAN+rVV10": 3.16, "HSE06-D3(BJ)": 2.76, "rev-vdW-DF2": 2.43, "RPBE": 1.55, "ωB97M-V": 3.05}, {"member": "2", "note": "[Cd's share of the crystal] + 2 H(Me₂amd) → Cd(Me₂amd)₂ + 2 HF.", "r²SCAN+rVV10": 3.17, "HSE06-D3(BJ)": 2.73, "rev-vdW-DF2": 2.49, "RPBE": 1.79, "ωB97M-V": 3.06}], "agreement": {"margin": 0.03, "all methods but RPBE": {"on_each_member's_sign": {"agree": 2, "disagree": 0}, "on_each_pair's_order": {"agree": 0, "disagree": 0, "too_close_to_tell": 1}}, "all methods": {"on_each_member's_sign": {"agree": 2, "disagree": 0}, "on_each_pair's_order": {"agree": 0, "disagree": 0, "too_close_to_tell": 1}}, "HSE06-D3(BJ) against r²SCAN+rVV10": {"on_each_member's_sign": {"agree": 2, "disagree": 0}, "on_each_pair's_order": {"agree": 0, "disagree": 0, "too_close_to_tell": 1}, "mean_difference": -0.42, "mean_absolute_difference_as_percent_of_the_mean_size": 13.3, "mean_absolute_difference_in_changes_between_members_as_percent_of_their_mean_size": null}, "rev-vdW-DF2 against r²SCAN+rVV10": {"on_each_member's_sign": {"agree": 2, "disagree": 0}, "on_each_pair's_order": {"agree": 0, "disagree": 0, "too_close_to_tell": 1}, "mean_difference": -0.705, "mean_absolute_difference_as_percent_of_the_mean_size": 22.3, "mean_absolute_difference_in_changes_between_members_as_percent_of_their_mean_size": null}, "ωB97M-V against r²SCAN+rVV10": {"on_each_member's_sign": {"agree": 2, "disagree": 0}, "on_each_pair's_order": {"agree": 0, "disagree": 0, "too_close_to_tell": 1}, "mean_difference": -0.11, "mean_absolute_difference_as_percent_of_the_mean_size": 3.5, "mean_absolute_difference_in_changes_between_members_as_percent_of_their_mean_size": null}, "RPBE against r²SCAN+rVV10": {"on_each_member's_sign": {"agree": 2, "disagree": 0}, "on_each_pair's_order": {"agree": 0, "disagree": 0, "too_close_to_tell": 1}, "mean_difference": -1.5, "mean_absolute_difference_as_percent_of_the_mean_size": 47.2, "mean_absolute_difference_in_changes_between_members_as_percent_of_their_mean_size": null}}}]}